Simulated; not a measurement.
{"material": "amorphous Si₀.₆Nb₀.₄O₂.₂ on 4H-SiC", "family": "amorphous insulators on GaN and silicon carbide", "design": {"channel": "4H-SiC", "host": "Si", "guest": "Nb", "share": 0.4, "nitrogen": 0}, "what": "one periodic stack of amorphous Si₀.₆Nb₀.₄O₂.₂ and 4H-SiC(0001), with two interfaces", "formula": "Nb12C120H24O78Si138", "method": "Quenched from the melt with the learned potential PET-MAD, and partly relaxed in r²SCAN with the channel's inner planes held. The barriers use this stack's line-up, HSE06 edges for the channel, and dielectric-dependent PBE0 edges for the vibrating glass. The channel is two mirrored halves, whose backs are capped with hydrogen and face each other across a gap.", "check_against_measurements": {"summary": "Barriers for holes were compared with 18 photoemission values from three groups, mostly of simple oxides on GaN. A change of insulator within one group's values was 0.63 eV off, against 1.03 eV for predicting no change, but among the metal oxides alone it was hardly better than predicting no change. Barriers for electrons failed the same check (1.6 eV off, no better than no change), and oxynitrides, the interface's own dipole and the other properties are unchecked.", "properties": {"barrier for holes": {"bar": "missed, with an error in a change of 0.63 eV, where 0.5 was allowed and predicting no change gives 1.03", "least_change_taken_as_resolved": "0.65 eV"}}, "failed": {"barrier for electrons": "an error in a change of 1.63 eV, against a bar of 0.50 and 1.60 for predicting no change"}}, "known_limit": "Against 12 measured cases on GaN and SiC, ten of this method's conduction edges were within about 0.8 eV, as often high as low. MgO's was about 3 eV too low, and that of an oxide of Al and Ti 1.5 eV too high. So a change in the barrier for electrons between insulators was no better than predicting none.", "caveats": ["By our own rule, a cell is partly crystallised if its cations' strongest Bragg peak is over half a perfect crystal's. Glassy ones have 0.15 to 0.4 of it, and some lie between.", "The hybrid's gaps of these glasses can miss those of real films by about 2 eV either way. Silica's is 9.9 eV against a measured 8.9 (Afanas'ev and Stesmans, 2000), and MgO's barriers on GaN are 2.3 eV for holes and 0.1 for electrons, against a measured 1.2 and 2.8 (Supardan and colleagues, 2019)."], "against_photoemission": "This very pair wasn't compared. In the check's SiO₂ on 4H-SiC, the insulator's conduction edge over the channel's valence edge is 0.13 eV above one group's measured value, and the barrier for holes is 0.88 eV above one group's measured value. This design may miss by another amount.", "quench_ps": 14.1, "partly_crystallised": false, "strongest_bragg_peak_of_the_cations": 0.241, "barriers_ev": {"electrons": 1.004, "holes": 2.524}, "r2scan_gap_at_one_k_point_ev": 2.132, "largest_force_left_ev_angstrom": 0.095, "structure_from_learned_potential": {"lattice_angstrom": [[9.228, 5.328, 0.0], [-9.228, 5.328, 0.0], [0.0, 0.0, 45.631]], "sites_fractional": [["Si", 0.0038, 0.5023, 0.6016], ["Si", 0.164, 0.8316, 0.6018], ["Si", 0.9967, 0.005, 0.5987], ["Si", 0.1653, 0.3323, 0.6], ["Si", 0.3309, 0.6688, 0.6003], ["Si", 0.3315, 0.1658, 0.599], ["Si", 0.4972, 0.497, 0.6014], ["Si", 0.6601, 0.8315, 0.6006], ["Si", 0.4999, 0.002, 0.5995], ["Si", 0.6645, 0.3278, 0.6012], ["Si", 0.8357, 0.6731, 0.6036], ["Si", 0.8257, 0.167, 0.6019], ["C", 0.1655, 0.6674, 0.5861], ["C", 0.3309, 0.9989, 0.5873], ["C", 0.1657, 0.1676, 0.5854], ["C", 0.3326, 0.5008, 0.5873], ["C", 0.4965, 0.8335, 0.5861], ["C", 0.5, 0.3336, 0.5868], ["C", 0.6653, 0.6647, 0.5886], ["C", 0.8274, 0.0001, 0.587], ["C", 0.6647, 0.166, 0.5852], ["C", 0.8334, 0.5023, 0.5895], ["C", 0.9988, 0.8364, 0.5877], ["C", 0.9976, 0.3315, 0.5881], ["Si", 0.1665, 0.6668, 0.5454], ["Si", 0.3328, 0.9995, 0.5455], ["Si", 0.1665, 0.1669, 0.5447], ["Si", 0.3332, 0.5002, 0.5456], ["Si", 0.4993, 0.8335, 0.5452], ["Si", 0.5004, 0.3336, 0.5455], ["Si", 0.6666, 0.6658, 0.5462], ["Si", 0.8317, 0.0002, 0.5456], ["Si", 0.6665, 0.1665, 0.5449], ["Si", 0.8334, 0.5009, 0.5466], ["Si", 0.9996, 0.8333, 0.5459], ["Si", 0.9993, 0.3328, 0.5459], ["C", 0.1667, 0.5, 0.5317], ["C", 0.3333, 0.8333, 0.5317], ["C", 0.1667, 1.0, 0.5317], ["C", 0.3333, 0.3333, 0.5317], ["C", 0.5, 0.6667, 0.5317], ["C", 0.5, 0.1667, 0.5317], ["C", 0.6667, 0.5, 0.5317], ["C", 0.8333, 0.8333, 0.5317], ["C", 0.6667, 1.0, 0.5317], ["C", 0.8333, 0.3333, 0.5317], ["C", 0.0, 0.6667, 0.5317], ["C", 0.0, 0.1667, 0.5317], ["Si", 0.1667, 0.5, 0.4902], ["Si", 0.3333, 0.8333, 0.4902], ["Si", 0.1667, 1.0, 0.4902], ["Si", 0.3333, 0.3333, 0.4902], ["Si", 0.5, 0.6667, 0.4902], ["Si", 0.5, 0.1667, 0.4902], ["Si", 0.6667, 0.5, 0.4902], ["Si", 0.8333, 0.8333, 0.4902], ["Si", 0.6667, 1.0, 0.4902], ["Si", 0.8333, 0.3333, 0.4902], ["Si", 0.0, 0.6667, 0.4902], ["Si", 0.0, 0.1667, 0.4902], ["C", 0.1667, 0.6667, 0.4764], ["C", 0.3333, 0.0, 0.4764], ["C", 0.1667, 0.1667, 0.4764], ["C", 0.3333, 0.5, 0.4764], ["C", 0.5, 0.8333, 0.4764], ["C", 0.5, 0.3333, 0.4764], ["C", 0.6667, 0.6667, 0.4764], ["C", 0.8333, 0.0, 0.4764], ["C", 0.6667, 0.1667, 0.4764], ["C", 0.8333, 0.5, 0.4764], ["C", 0.0, 0.8333, 0.4764], ["C", 0.0, 0.3333, 0.4764], ["Si", 0.1667, 0.6667, 0.435], ["Si", 0.3333, 0.0, 0.435], ["Si", 0.1667, 0.1667, 0.435], ["Si", 0.3333, 0.5, 0.435], ["Si", 0.5, 0.8333, 0.435], ["Si", 0.5, 0.3333, 0.435], ["Si", 0.6667, 0.6667, 0.435], ["Si", 0.8333, 0.0, 0.435], ["Si", 0.6667, 0.1667, 0.435], ["Si", 0.8333, 0.5, 0.435], ["Si", 0.0, 0.8333, 0.435], ["Si", 0.0, 0.3333, 0.435], ["C", 1.0, 0.5, 0.4213], ["C", 0.1667, 0.8333, 0.4213], ["C", 0.0, 0.0, 0.4213], ["C", 0.1667, 0.3333, 0.4213], ["C", 0.3333, 0.6667, 0.4213], ["C", 0.3333, 0.1667, 0.4213], ["C", 0.5, 0.5, 0.4213], ["C", 0.6667, 0.8333, 0.4213], ["C", 0.5, 1.0, 0.4213], ["C", 0.6667, 0.3333, 0.4213], ["C", 0.8333, 0.6667, 0.4213], ["C", 0.8333, 0.1667, 0.4213], ["Si", 1.0, 0.5, 0.3798], ["Si", 0.1667, 0.8333, 0.3798], ["Si", 0.0, 0.0, 0.3798], ["Si", 0.1667, 0.3333, 0.3798], ["Si", 0.3333, 0.6667, 0.3798], ["Si", 0.3333, 0.1667, 0.3798], ["Si", 0.5, 0.5, 0.3798], ["Si", 0.6667, 0.8333, 0.3798], ["Si", 0.5, 1.0, 0.3798], ["Si", 0.6667, 0.3333, 0.3798], ["Si", 0.8333, 0.6667, 0.3798], ["Si", 0.8333, 0.1667, 0.3798], ["C", 0.1667, 0.6667, 0.366], ["C", 0.3333, 0.0, 0.366], ["C", 0.1667, 0.1667, 0.366], ["C", 0.3333, 0.5, 0.366], ["C", 0.5, 0.8333, 0.366], ["C", 0.5, 0.3333, 0.366], ["C", 0.6667, 0.6667, 0.366], ["C", 0.8333, 0.0, 0.366], ["C", 0.6667, 0.1667, 0.366], ["C", 0.8333, 0.5, 0.366], ["C", 0.0, 0.8333, 0.366], ["C", 0.0, 0.3333, 0.366], ["H", 0.1667, 0.6667, 0.3426], ["H", 0.3333, 0.0, 0.3426], ["H", 0.1667, 0.1667, 0.3426], ["H", 0.3333, 0.5, 0.3426], ["H", 0.5, 0.8333, 0.3426], ["H", 0.5, 0.3333, 0.3426], ["H", 0.6667, 0.6667, 0.3426], ["H", 0.8333, 0.0, 0.3426], ["H", 0.6667, 0.1667, 0.3426], ["H", 0.8333, 0.5, 0.3426], ["H", 0.0, 0.8333, 0.3426], ["H", 0.0, 0.3333, 0.3426], ["Si", 0.0041, 0.5106, 0.9988], ["Si", 0.1686, 0.8371, 0.0021], ["Si", 0.9902, 0.9898, 0.9992], ["Si", 0.1747, 0.3417, 0.9993], ["Si", 0.3311, 0.6705, 0.0008], ["Si", 0.3342, 0.1704, 0.0009], ["Si", 0.5061, 0.5101, 0.0015], ["Si", 0.6678, 0.844, 0.0017], ["Si", 0.4996, 0.0053, 0.0006], ["Si", 0.6649, 0.3337, 0.0012], ["Si", 0.8324, 0.6652, 0.0009], ["Si", 0.8394, 0.174, 0.996], ["C", 0.1664, 0.6693, 0.0152], ["C", 0.3343, 0.0047, 0.0149], ["C", 0.1626, 0.1652, 0.0114], ["C", 0.3372, 0.5063, 0.0144], ["C", 0.498, 0.8373, 0.0136], ["C", 0.5007, 0.3384, 0.0145], ["C", 0.6715, 0.6762, 0.0145], ["C", 0.8365, 0.0092, 0.0137], ["C", 0.6714, 0.1691, 0.013], ["C", 0.8336, 0.499, 0.0136], ["C", 0.9994, 0.8321, 0.0144], ["C", 0.0036, 0.3403, 0.0109], ["Si", 0.1661, 0.6664, 0.0558], ["Si", 0.3336, 0.0008, 0.0557], ["Si", 0.1654, 0.166, 0.0544], ["Si", 0.3338, 0.5011, 0.0555], ["Si", 0.4993, 0.834, 0.0553], ["Si", 0.5001, 0.3341, 0.0556], ["Si", 0.6678, 0.6685, 0.0556], ["Si", 0.8344, 0.0026, 0.055], ["Si", 0.6683, 0.1669, 0.0548], ["Si", 0.8338, 0.4996, 0.0553], ["Si", 0.9997, 0.8332, 0.0555], ["Si", 0.0001, 0.3344, 0.0541], ["C", 0.1667, 0.5, 0.0689], ["C", 0.3333, 0.8333, 0.0689], ["C", 0.1667, 1.0, 0.0689], ["C", 0.3333, 0.3333, 0.0689], ["C", 0.5, 0.6667, 0.0689], ["C", 0.5, 0.1667, 0.0689], ["C", 0.6667, 0.5, 0.0689], ["C", 0.8333, 0.8333, 0.0689], ["C", 0.6667, 1.0, 0.0689], ["C", 0.8333, 0.3333, 0.0689], ["C", 0.0, 0.6667, 0.0689], ["C", 0.0, 0.1667, 0.0689], ["Si", 0.1667, 0.5, 0.1104], ["Si", 0.3333, 0.8333, 0.1104], ["Si", 0.1667, 1.0, 0.1104], ["Si", 0.3333, 0.3333, 0.1104], ["Si", 0.5, 0.6667, 0.1104], ["Si", 0.5, 0.1667, 0.1104], ["Si", 0.6667, 0.5, 0.1104], ["Si", 0.8333, 0.8333, 0.1104], ["Si", 0.6667, 1.0, 0.1104], ["Si", 0.8333, 0.3333, 0.1104], ["Si", 0.0, 0.6667, 0.1104], ["Si", 0.0, 0.1667, 0.1104], ["C", 0.1667, 0.6667, 0.1242], ["C", 0.3333, 0.0, 0.1242], ["C", 0.1667, 0.1667, 0.1242], ["C", 0.3333, 0.5, 0.1242], ["C", 0.5, 0.8333, 0.1242], ["C", 0.5, 0.3333, 0.1242], ["C", 0.6667, 0.6667, 0.1242], ["C", 0.8333, 0.0, 0.1242], ["C", 0.6667, 0.1667, 0.1242], ["C", 0.8333, 0.5, 0.1242], ["C", 0.0, 0.8333, 0.1242], ["C", 0.0, 0.3333, 0.1242], ["Si", 0.1667, 0.6667, 0.1655], ["Si", 0.3333, 0.0, 0.1655], ["Si", 0.1667, 0.1667, 0.1655], ["Si", 0.3333, 0.5, 0.1655], ["Si", 0.5, 0.8333, 0.1655], ["Si", 0.5, 0.3333, 0.1655], ["Si", 0.6667, 0.6667, 0.1655], ["Si", 0.8333, 0.0, 0.1655], ["Si", 0.6667, 0.1667, 0.1655], ["Si", 0.8333, 0.5, 0.1655], ["Si", 0.0, 0.8333, 0.1655], ["Si", 0.0, 0.3333, 0.1655], ["C", 1.0, 0.5, 0.1792], ["C", 0.1667, 0.8333, 0.1792], ["C", 0.0, 0.0, 0.1792], ["C", 0.1667, 0.3333, 0.1792], ["C", 0.3333, 0.6667, 0.1792], ["C", 0.3333, 0.1667, 0.1792], ["C", 0.5, 0.5, 0.1792], ["C", 0.6667, 0.8333, 0.1792], ["C", 0.5, 1.0, 0.1792], ["C", 0.6667, 0.3333, 0.1792], ["C", 0.8333, 0.6667, 0.1792], ["C", 0.8333, 0.1667, 0.1792], ["Si", 1.0, 0.5, 0.2207], ["Si", 0.1667, 0.8333, 0.2207], ["Si", 0.0, 0.0, 0.2207], ["Si", 0.1667, 0.3333, 0.2207], ["Si", 0.3333, 0.6667, 0.2207], ["Si", 0.3333, 0.1667, 0.2207], ["Si", 0.5, 0.5, 0.2207], ["Si", 0.6667, 0.8333, 0.2207], ["Si", 0.5, 1.0, 0.2207], ["Si", 0.6667, 0.3333, 0.2207], ["Si", 0.8333, 0.6667, 0.2207], ["Si", 0.8333, 0.1667, 0.2207], ["C", 0.1667, 0.6667, 0.2345], ["C", 0.3333, 0.0, 0.2345], ["C", 0.1667, 0.1667, 0.2345], ["C", 0.3333, 0.5, 0.2345], ["C", 0.5, 0.8333, 0.2345], ["C", 0.5, 0.3333, 0.2345], ["C", 0.6667, 0.6667, 0.2345], ["C", 0.8333, 0.0, 0.2345], ["C", 0.6667, 0.1667, 0.2345], ["C", 0.8333, 0.5, 0.2345], ["C", 0.0, 0.8333, 0.2345], ["C", 0.0, 0.3333, 0.2345], ["H", 0.1667, 0.6667, 0.258], ["H", 0.3333, 0.0, 0.258], ["H", 0.1667, 0.1667, 0.258], ["H", 0.3333, 0.5, 0.258], ["H", 0.5, 0.8333, 0.258], ["H", 0.5, 0.3333, 0.258], ["H", 0.6667, 0.6667, 0.258], ["H", 0.8333, 0.0, 0.258], ["H", 0.6667, 0.1667, 0.258], ["H", 0.8333, 0.5, 0.258], ["H", 0.0, 0.8333, 0.258], ["H", 0.0, 0.3333, 0.258], ["O", 0.9442, 0.9349, 0.9648], ["O", 0.0301, 0.7954, 0.8508], ["Si", 0.2663, 0.5684, 0.8408], ["O", 0.6494, 0.0058, 0.6773], ["O", 0.6704, 0.8426, 0.7311], ["O", 0.9793, 0.8398, 0.7916], ["O", 0.4965, 0.0292, 0.965], ["O", 0.4938, 0.1758, 0.9167], ["Si", 0.4943, 0.1704, 0.9516], ["O", 0.8043, 0.172, 0.6375], ["O", 0.1969, 0.557, 0.8097], ["O", 0.9464, 0.2549, 0.8966], ["O", 0.199, 0.0258, 0.7614], ["Si", 0.3296, 0.3219, 0.6494], ["O", 0.4227, 0.5768, 0.8337], ["O", 0.3375, 0.8179, 0.6809], ["O", 0.514, 0.0112, 0.6357], ["O", 0.5942, 0.1899, 0.8643], ["O", 0.4047, 0.5175, 0.9189], ["O", 0.6316, 0.4814, 0.9189], ["O", 0.1442, 0.1981, 0.796], ["O", 0.9397, 0.1274, 0.6957], ["O", 0.6454, 0.3157, 0.9649], ["Si", 0.2674, 0.1724, 0.7804], ["Nb", 0.9193, 0.8623, 0.8292], ["O", 0.1306, 0.551, 0.6972], ["O", 0.2784, 0.1897, 0.8657], ["O", 0.0206, 0.9209, 0.6808], ["O", 0.0198, 0.5489, 0.9617], ["O", 0.0283, 0.7571, 0.7404], ["Si", 0.1826, 0.6975, 0.9495], ["O", 0.5658, 0.5515, 0.7327], ["O", 0.9347, 0.5536, 0.8183], ["Nb", 0.8213, 0.5295, 0.9308], ["O", 0.3665, 0.309, 0.7595], ["O", 0.309, 0.6743, 0.9651], ["O", 0.695, 0.7367, 0.9258], ["O", 0.6369, 0.8206, 0.6355], ["O", 0.1569, 0.8177, 0.6368], ["Nb", 0.8218, 0.0414, 0.7307], ["O", 0.0319, 0.514, 0.6366], ["O", 0.3559, 0.1753, 0.9651], ["O", 0.9416, 0.951, 0.7407], ["O", 0.1441, 0.9418, 0.901], ["Si", 0.8418, 0.1487, 0.9226], ["O", 0.279, 0.7076, 0.8587], ["Si", 0.6378, 0.2052, 0.8981], ["O", 0.3129, 0.9612, 0.8573], ["Si", 0.0653, 0.4227, 0.8875], ["O", 0.2596, 0.2555, 0.6815], ["O", 0.5977, 0.4862, 0.7854], ["O", 0.7344, 0.7064, 0.8363], ["O", 0.206, 0.3676, 0.9648], ["O", 0.9511, 0.2878, 0.8102], ["O", 0.6531, 0.2938, 0.6358], ["Nb", 0.064, 0.1049, 0.6712], ["O", 0.9921, 0.0351, 0.6341], ["O", 0.1492, 0.4729, 0.919], ["O", 0.1745, 0.4249, 0.8623], ["O", 0.2156, 0.7465, 0.9163], ["Nb", 0.1149, 0.0843, 0.8902], ["O", 0.1305, 0.5632, 0.7558], ["O", 0.5221, 0.5298, 0.9665], ["O", 0.3675, 0.1598, 0.8066], ["O", 0.1852, 0.2408, 0.9177], ["O", 0.4717, 0.4676, 0.638], ["Si", 0.9754, 0.1633, 0.7962], ["O", 0.6779, 0.0872, 0.9112], ["Nb", 0.9996, 0.4775, 0.7938], ["O", 0.9217, 0.1587, 0.7626], ["O", 0.8201, 0.6379, 0.9657], ["Nb", 0.5065, 0.8274, 0.6656], ["Nb", 0.1443, 0.7542, 0.8772], ["O", 0.7121, 0.1387, 0.7308], ["Si", 0.5629, 0.5726, 0.9324], ["O", 0.8706, 0.4707, 0.7621], ["Nb", 0.5684, 0.5351, 0.8235], ["Si", 0.5374, 0.4141, 0.7525], ["Si", 0.9028, 0.7459, 0.6732], ["Nb", 0.1571, 0.6619, 0.6651], ["O", 0.8543, 0.1863, 0.9589], ["O", 0.5366, 0.3885, 0.846], ["O", 0.022, 0.5413, 0.8781], ["Si", 0.6304, 0.6946, 0.7126], ["O", 0.8482, 0.4034, 0.7087], ["O", 0.1833, 0.3236, 0.6364], ["O", 0.7773, 0.3561, 0.9095], ["O", 0.9695, 0.0009, 0.862], ["O", 0.5098, 0.6845, 0.6898], ["Nb", 0.4092, 0.1476, 0.8469], ["Si", 0.6531, 0.1532, 0.6548], ["O", 0.5966, 0.3173, 0.7373], ["O", 0.6109, 0.2084, 0.6852], ["Si", 0.6914, 0.2695, 0.7163], ["O", 0.88, 0.0053, 0.811], ["O", 0.6745, 0.8731, 0.9665], ["Si", 0.2429, 0.4013, 0.9304], ["O", 0.8461, 0.7001, 0.6396], ["O", 0.938, 0.6759, 0.9093], ["O", 0.3317, 0.6795, 0.6364], ["O", 0.3241, 0.1782, 0.635], ["Nb", 0.001, 0.5676, 0.7304], ["O", 0.872, 0.0127, 0.9201], ["Si", 0.7987, 0.8819, 0.9442], ["O", 0.768, 0.7096, 0.6945], ["O", 0.9925, 0.6709, 0.6844], ["O", 0.1738, 0.8283, 0.9665], ["Si", 0.034, 0.8909, 0.7575]]}, "structure_after_r2scan": {"lattice_angstrom": [[9.228, 5.328, 0.0], [-9.228, 5.328, 0.0], [0.0, 0.0, 45.631]], "sites_fractional": [["Si", 0.0037, 0.4999, 0.6013], ["Si", 0.1635, 0.8291, 0.6015], ["Si", 0.996, 0.0024, 0.5987], ["Si", 0.1649, 0.3304, 0.5997], ["Si", 0.331, 0.667, 0.5999], ["Si", 0.3309, 0.1638, 0.5988], ["Si", 0.4965, 0.4947, 0.6013], ["Si", 0.6599, 0.829, 0.6003], ["Si", 0.4997, 0.9999, 0.5992], ["Si", 0.6637, 0.3256, 0.6012], ["Si", 0.8351, 0.6706, 0.6031], ["Si", 0.8259, 0.1651, 0.6014], ["C", 0.1653, 0.6656, 0.5859], ["C", 0.3306, 0.9971, 0.5873], ["C", 0.1649, 0.1654, 0.5854], ["C", 0.3322, 0.4991, 0.5872], ["C", 0.4967, 0.832, 0.5859], ["C", 0.4997, 0.3317, 0.5868], ["C", 0.6649, 0.6626, 0.5884], ["C", 0.8273, 0.9983, 0.587], ["C", 0.6646, 0.1644, 0.5851], ["C", 0.8329, 0.5, 0.5896], ["C", 0.9987, 0.8346, 0.5876], ["C", 0.9974, 0.3296, 0.5878], ["Si", 0.1665, 0.6666, 0.5453], ["Si", 0.3327, 0.9991, 0.5455], ["Si", 0.1663, 0.1664, 0.5448], ["Si", 0.3332, 0.5, 0.5456], ["Si", 0.4993, 0.8333, 0.5451], ["Si", 0.5005, 0.3333, 0.5455], ["Si", 0.6664, 0.6653, 0.5461], ["Si", 0.8316, 0.9998, 0.5455], ["Si", 0.6665, 0.1662, 0.5449], ["Si", 0.8333, 0.5003, 0.5466], ["Si", 0.9997, 0.8332, 0.5458], ["Si", 0.9993, 0.3324, 0.5459], ["C", 0.1667, 0.5, 0.5317], ["C", 0.3333, 0.8333, 0.5317], ["C", 0.1667, 1.0, 0.5317], ["C", 0.3333, 0.3333, 0.5317], ["C", 0.5, 0.6667, 0.5317], ["C", 0.5, 0.1667, 0.5317], ["C", 0.6667, 0.5, 0.5317], ["C", 0.8333, 0.8333, 0.5317], ["C", 0.6667, 1.0, 0.5317], ["C", 0.8333, 0.3333, 0.5317], ["C", 0.0, 0.6667, 0.5317], ["C", 0.0, 0.1667, 0.5317], ["Si", 0.1667, 0.5, 0.4902], ["Si", 0.3333, 0.8333, 0.4902], ["Si", 0.1667, 1.0, 0.4902], ["Si", 0.3333, 0.3333, 0.4902], ["Si", 0.5, 0.6667, 0.4902], ["Si", 0.5, 0.1667, 0.4902], ["Si", 0.6667, 0.5, 0.4902], ["Si", 0.8333, 0.8333, 0.4902], ["Si", 0.6667, 1.0, 0.4902], ["Si", 0.8333, 0.3333, 0.4902], ["Si", 0.0, 0.6667, 0.4902], ["Si", 0.0, 0.1667, 0.4902], ["C", 0.1667, 0.6667, 0.4764], ["C", 0.3333, 0.0, 0.4764], ["C", 0.1667, 0.1667, 0.4764], ["C", 0.3333, 0.5, 0.4764], ["C", 0.5, 0.8333, 0.4764], ["C", 0.5, 0.3333, 0.4764], ["C", 0.6667, 0.6667, 0.4764], ["C", 0.8333, 0.0, 0.4764], ["C", 0.6667, 0.1667, 0.4764], ["C", 0.8333, 0.5, 0.4764], ["C", 0.0, 0.8333, 0.4764], ["C", 0.0, 0.3333, 0.4764], ["Si", 0.1667, 0.6667, 0.435], ["Si", 0.3333, 0.0, 0.435], ["Si", 0.1667, 0.1667, 0.435], ["Si", 0.3333, 0.5, 0.435], ["Si", 0.5, 0.8333, 0.435], ["Si", 0.5, 0.3333, 0.435], ["Si", 0.6667, 0.6667, 0.435], ["Si", 0.8333, 0.0, 0.435], ["Si", 0.6667, 0.1667, 0.435], ["Si", 0.8333, 0.5, 0.435], ["Si", 0.0, 0.8333, 0.435], ["Si", 0.0, 0.3333, 0.435], ["C", 1.0, 0.5, 0.4213], ["C", 0.1667, 0.8333, 0.4213], ["C", 0.0, 0.0, 0.4213], ["C", 0.1667, 0.3333, 0.4213], ["C", 0.3333, 0.6667, 0.4213], ["C", 0.3333, 0.1667, 0.4213], ["C", 0.5, 0.5, 0.4213], ["C", 0.6667, 0.8333, 0.4213], ["C", 0.5, 1.0, 0.4213], ["C", 0.6667, 0.3333, 0.4213], ["C", 0.8333, 0.6667, 0.4213], ["C", 0.8333, 0.1667, 0.4213], ["Si", 1.0, 0.5, 0.3798], ["Si", 0.1667, 0.8333, 0.3798], ["Si", 0.0, 0.0, 0.3798], ["Si", 0.1667, 0.3333, 0.3798], ["Si", 0.3333, 0.6667, 0.3798], ["Si", 0.3333, 0.1667, 0.3798], ["Si", 0.5, 0.5, 0.3798], ["Si", 0.6667, 0.8333, 0.3798], ["Si", 0.5, 1.0, 0.3798], ["Si", 0.6667, 0.3333, 0.3798], ["Si", 0.8333, 0.6667, 0.3798], ["Si", 0.8333, 0.1667, 0.3798], ["C", 0.1667, 0.6667, 0.366], ["C", 0.3333, 0.0, 0.366], ["C", 0.1667, 0.1667, 0.366], ["C", 0.3333, 0.5, 0.366], ["C", 0.5, 0.8333, 0.366], ["C", 0.5, 0.3333, 0.366], ["C", 0.6667, 0.6667, 0.366], ["C", 0.8333, 0.0, 0.366], ["C", 0.6667, 0.1667, 0.366], ["C", 0.8333, 0.5, 0.366], ["C", 0.0, 0.8333, 0.366], ["C", 0.0, 0.3333, 0.366], ["H", 0.1667, 0.6667, 0.3426], ["H", 0.3333, 0.0, 0.3426], ["H", 0.1667, 0.1667, 0.3426], ["H", 0.3333, 0.5, 0.3426], ["H", 0.5, 0.8333, 0.3426], ["H", 0.5, 0.3333, 0.3426], ["H", 0.6667, 0.6667, 0.3426], ["H", 0.8333, 0.0, 0.3426], ["H", 0.6667, 0.1667, 0.3426], ["H", 0.8333, 0.5, 0.3426], ["H", 0.0, 0.8333, 0.3426], ["H", 0.0, 0.3333, 0.3426], ["Si", 0.0046, 0.5074, 0.999], ["Si", 0.1692, 0.8347, 0.0016], ["Si", 0.9906, 0.9874, 0.9992], ["Si", 0.1752, 0.338, 0.999], ["Si", 0.3318, 0.6675, 0.0009], ["Si", 0.3346, 0.168, 0.0005], ["Si", 0.506, 0.5071, 0.0013], ["Si", 0.6678, 0.8402, 0.0016], ["Si", 0.5002, 0.0029, 0.0005], ["Si", 0.6653, 0.3312, 0.0011], ["Si", 0.8327, 0.6629, 0.0003], ["Si", 0.8397, 0.1703, 0.9961], ["C", 0.1669, 0.6673, 0.0151], ["C", 0.3342, 0.0023, 0.0147], ["C", 0.163, 0.1629, 0.0114], ["C", 0.337, 0.5033, 0.0142], ["C", 0.4985, 0.835, 0.0135], ["C", 0.5009, 0.3363, 0.0143], ["C", 0.6714, 0.6731, 0.0144], ["C", 0.8363, 0.0059, 0.0137], ["C", 0.6719, 0.1671, 0.013], ["C", 0.834, 0.4969, 0.0134], ["C", 0.0003, 0.8299, 0.0141], ["C", 0.0045, 0.3376, 0.0107], ["Si", 0.1662, 0.6662, 0.0557], ["Si", 0.3334, 0.0003, 0.0555], ["Si", 0.1654, 0.1653, 0.0543], ["Si", 0.3338, 0.5006, 0.0553], ["Si", 0.4994, 0.8336, 0.0552], ["Si", 0.5001, 0.3338, 0.0554], ["Si", 0.6679, 0.6681, 0.0554], ["Si", 0.8343, 0.002, 0.0549], ["Si", 0.6684, 0.1664, 0.0548], ["Si", 0.8337, 0.4992, 0.0551], ["Si", 0.9998, 0.8326, 0.0553], ["Si", 0.0003, 0.3339, 0.054], ["C", 0.1667, 0.5, 0.0689], ["C", 0.3333, 0.8333, 0.0689], ["C", 0.1667, 1.0, 0.0689], ["C", 0.3333, 0.3333, 0.0689], ["C", 0.5, 0.6667, 0.0689], ["C", 0.5, 0.1667, 0.0689], ["C", 0.6667, 0.5, 0.0689], ["C", 0.8333, 0.8333, 0.0689], ["C", 0.6667, 1.0, 0.0689], ["C", 0.8333, 0.3333, 0.0689], ["C", 0.0, 0.6667, 0.0689], ["C", 0.0, 0.1667, 0.0689], ["Si", 0.1667, 0.5, 0.1104], ["Si", 0.3333, 0.8333, 0.1104], ["Si", 0.1667, 1.0, 0.1104], ["Si", 0.3333, 0.3333, 0.1104], ["Si", 0.5, 0.6667, 0.1104], ["Si", 0.5, 0.1667, 0.1104], ["Si", 0.6667, 0.5, 0.1104], ["Si", 0.8333, 0.8333, 0.1104], ["Si", 0.6667, 1.0, 0.1104], ["Si", 0.8333, 0.3333, 0.1104], ["Si", 0.0, 0.6667, 0.1104], ["Si", 0.0, 0.1667, 0.1104], ["C", 0.1667, 0.6667, 0.1242], ["C", 0.3333, 0.0, 0.1242], ["C", 0.1667, 0.1667, 0.1242], ["C", 0.3333, 0.5, 0.1242], ["C", 0.5, 0.8333, 0.1242], ["C", 0.5, 0.3333, 0.1242], ["C", 0.6667, 0.6667, 0.1242], ["C", 0.8333, 0.0, 0.1242], ["C", 0.6667, 0.1667, 0.1242], ["C", 0.8333, 0.5, 0.1242], ["C", 0.0, 0.8333, 0.1242], ["C", 0.0, 0.3333, 0.1242], ["Si", 0.1667, 0.6667, 0.1655], ["Si", 0.3333, 0.0, 0.1655], ["Si", 0.1667, 0.1667, 0.1655], ["Si", 0.3333, 0.5, 0.1655], ["Si", 0.5, 0.8333, 0.1655], ["Si", 0.5, 0.3333, 0.1655], ["Si", 0.6667, 0.6667, 0.1655], ["Si", 0.8333, 0.0, 0.1655], ["Si", 0.6667, 0.1667, 0.1655], ["Si", 0.8333, 0.5, 0.1655], ["Si", 0.0, 0.8333, 0.1655], ["Si", 0.0, 0.3333, 0.1655], ["C", 1.0, 0.5, 0.1792], ["C", 0.1667, 0.8333, 0.1792], ["C", 0.0, 0.0, 0.1792], ["C", 0.1667, 0.3333, 0.1792], ["C", 0.3333, 0.6667, 0.1792], ["C", 0.3333, 0.1667, 0.1792], ["C", 0.5, 0.5, 0.1792], ["C", 0.6667, 0.8333, 0.1792], ["C", 0.5, 1.0, 0.1792], ["C", 0.6667, 0.3333, 0.1792], ["C", 0.8333, 0.6667, 0.1792], ["C", 0.8333, 0.1667, 0.1792], ["Si", 1.0, 0.5, 0.2207], ["Si", 0.1667, 0.8333, 0.2207], ["Si", 0.0, 0.0, 0.2207], ["Si", 0.1667, 0.3333, 0.2207], ["Si", 0.3333, 0.6667, 0.2207], ["Si", 0.3333, 0.1667, 0.2207], ["Si", 0.5, 0.5, 0.2207], ["Si", 0.6667, 0.8333, 0.2207], ["Si", 0.5, 1.0, 0.2207], ["Si", 0.6667, 0.3333, 0.2207], ["Si", 0.8333, 0.6667, 0.2207], ["Si", 0.8333, 0.1667, 0.2207], ["C", 0.1667, 0.6667, 0.2345], ["C", 0.3333, 0.0, 0.2345], ["C", 0.1667, 0.1667, 0.2345], ["C", 0.3333, 0.5, 0.2345], ["C", 0.5, 0.8333, 0.2345], ["C", 0.5, 0.3333, 0.2345], ["C", 0.6667, 0.6667, 0.2345], ["C", 0.8333, 0.0, 0.2345], ["C", 0.6667, 0.1667, 0.2345], ["C", 0.8333, 0.5, 0.2345], ["C", 0.0, 0.8333, 0.2345], ["C", 0.0, 0.3333, 0.2345], ["H", 0.1667, 0.6667, 0.258], ["H", 0.3333, 0.0, 0.258], ["H", 0.1667, 0.1667, 0.258], ["H", 0.3333, 0.5, 0.258], ["H", 0.5, 0.8333, 0.258], ["H", 0.5, 0.3333, 0.258], ["H", 0.6667, 0.6667, 0.258], ["H", 0.8333, 0.0, 0.258], ["H", 0.6667, 0.1667, 0.258], ["H", 0.8333, 0.5, 0.258], ["H", 0.0, 0.8333, 0.258], ["H", 0.0, 0.3333, 0.258], ["O", 0.9439, 0.9315, 0.9649], ["O", 0.0411, 0.7806, 0.8504], ["Si", 0.2752, 0.547, 0.841], ["O", 0.6496, 0.9977, 0.6768], ["O", 0.6698, 0.8249, 0.7312], ["O", 0.9866, 0.8231, 0.7915], ["O", 0.4976, 0.0255, 0.9649], ["O", 0.497, 0.1709, 0.9164], ["Si", 0.4963, 0.1666, 0.9514], ["O", 0.8048, 0.1695, 0.6371], ["O", 0.2188, 0.5358, 0.8086], ["O", 0.9431, 0.2433, 0.8963], ["O", 0.2031, 0.0011, 0.759], ["Si", 0.3283, 0.3188, 0.6494], ["O", 0.4327, 0.5537, 0.8369], ["O", 0.3377, 0.814, 0.6804], ["O", 0.5142, 0.0072, 0.6356], ["O", 0.6035, 0.1744, 0.8643], ["O", 0.4053, 0.5055, 0.9183], ["O", 0.6346, 0.4759, 0.919], ["O", 0.1468, 0.1655, 0.7951], ["O", 0.9393, 0.1112, 0.6965], ["O", 0.6468, 0.3119, 0.9646], ["Si", 0.2723, 0.1459, 0.7787], ["Nb", 0.9281, 0.8458, 0.8288], ["O", 0.1363, 0.5468, 0.6967], ["O", 0.2983, 0.1765, 0.8638], ["O", 0.0231, 0.9126, 0.6802], ["O", 0.021, 0.5439, 0.9616], ["O", 0.021, 0.7305, 0.7403], ["Si", 0.1839, 0.6912, 0.9497], ["O", 0.56, 0.5291, 0.7294], ["O", 0.9618, 0.5437, 0.8167], ["Nb", 0.8242, 0.5228, 0.9308], ["O", 0.3684, 0.2855, 0.7583], ["O", 0.3095, 0.6676, 0.9652], ["O", 0.6934, 0.7301, 0.9253], ["O", 0.6357, 0.8147, 0.6351], ["O", 0.1559, 0.8124, 0.6367], ["Nb", 0.8226, 0.0227, 0.7312], ["O", 0.0341, 0.5095, 0.6363], ["O", 0.3579, 0.172, 0.9647], ["O", 0.9418, 0.9306, 0.7411], ["O", 0.1616, 0.9333, 0.8999], ["Si", 0.8432, 0.139, 0.923], ["O", 0.2869, 0.6883, 0.858], ["Si", 0.6416, 0.1969, 0.8984], ["O", 0.325, 0.9426, 0.8561], ["Si", 0.0667, 0.4077, 0.8871], ["O", 0.2604, 0.252, 0.6816], ["O", 0.5977, 0.4811, 0.783], ["O", 0.7449, 0.6868, 0.8356], ["O", 0.2075, 0.356, 0.9643], ["O", 0.9691, 0.2701, 0.8114], ["O", 0.6507, 0.289, 0.6358], ["Nb", 0.0662, 0.0972, 0.671], ["O", 0.9894, 0.0288, 0.6342], ["O", 0.1488, 0.4576, 0.9187], ["O", 0.1758, 0.4056, 0.8624], ["O", 0.2175, 0.7303, 0.916], ["Nb", 0.1352, 0.076, 0.8884], ["O", 0.1449, 0.5554, 0.7558], ["O", 0.5222, 0.5252, 0.9663], ["O", 0.3736, 0.1319, 0.8044], ["O", 0.1898, 0.2293, 0.9164], ["O", 0.4702, 0.4641, 0.6379], ["Si", 0.9814, 0.1411, 0.7964], ["O", 0.6783, 0.0793, 0.9125], ["Nb", 0.0186, 0.4575, 0.7929], ["O", 0.9239, 0.1404, 0.7632], ["O", 0.8215, 0.6363, 0.9651], ["Nb", 0.5068, 0.8209, 0.6652], ["Nb", 0.1546, 0.7387, 0.8763], ["O", 0.7161, 0.1235, 0.7306], ["Si", 0.5637, 0.5655, 0.9322], ["O", 0.8839, 0.4342, 0.7617], ["Nb", 0.5766, 0.5188, 0.8224], ["Si", 0.5372, 0.3988, 0.7509], ["Si", 0.9028, 0.738, 0.6726], ["Nb", 0.1582, 0.6597, 0.6642], ["O", 0.8571, 0.1803, 0.959], ["O", 0.5527, 0.3658, 0.8414], ["O", 0.0269, 0.5285, 0.8772], ["Si", 0.6267, 0.6795, 0.7115], ["O", 0.855, 0.3892, 0.7079], ["O", 0.1826, 0.3201, 0.6363], ["O", 0.7797, 0.3506, 0.909], ["O", 0.987, 0.9909, 0.8613], ["O", 0.5076, 0.6744, 0.6889], ["Nb", 0.4228, 0.127, 0.8446], ["Si", 0.6538, 0.1489, 0.6543], ["O", 0.6069, 0.3072, 0.7377], ["O", 0.6145, 0.201, 0.6853], ["Si", 0.6982, 0.2566, 0.7164], ["O", 0.8811, 0.9834, 0.8112], ["O", 0.6735, 0.8652, 0.9662], ["Si", 0.244, 0.388, 0.9299], ["O", 0.8458, 0.6959, 0.639], ["O", 0.9417, 0.6663, 0.9089], ["O", 0.3326, 0.6772, 0.636], ["O", 0.3221, 0.1752, 0.6348], ["Nb", 0.0105, 0.549, 0.7299], ["O", 0.8694, 0.0019, 0.9199], ["Si", 0.798, 0.8738, 0.9442], ["O", 0.767, 0.7006, 0.6935], ["O", 0.9906, 0.6605, 0.6833], ["O", 0.1766, 0.824, 0.966], ["Si", 0.0354, 0.8693, 0.7568]]}, "definitions": "The barrier for holes is the channel's valence edge less the insulator's, and that for electrons is the insulator's conduction edge less the channel's. By our own rule, the glass's valence edge passes over one filled level for every 20 anions, which in oxides usually puts it 0.2 to 0.7 eV under the highest, and with nitrogen can put it further. Its conduction edge passes over up to as many empty levels that are spread over fewer than ten atoms.", "run_times": ["r²SCAN and HSE06 on the channel's crystal (8 atoms): 8 s on 16 vCPUs (Intel Xeon).", "melt, quench and vibrations of the glass with PET-MAD, 6 runs (112 atoms): 2,250 to 2,415 s each on 4 vCPUs (AMD EPYC).", "r²SCAN relaxation of the glass in the DFT code, 6 runs (112 atoms): 151 to 645 s each on 16 vCPUs (AMD EPYC, Intel Xeon).", "levels of the glass in the DFT code, once with HSE06 and twice with dielectric-dependent PBE0, 6 runs (112 atoms): 336 to 1,456 s each on 16 vCPUs (AMD EPYC, Intel Xeon).", "melt and quench of the insulator on the channel with PET-MAD, 10 runs (276 atoms): 1,371 to 2,962 s each on 16 vCPUs (AMD EPYC).", "r²SCAN relaxation of the stack in the DFT code, 10 runs (372 atoms): 212 to 426 s each on 16 vCPUs (Intel Xeon)."]}